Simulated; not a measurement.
{"formula": "La2ICl5", "space_group": "Pm", "property": "electric field gradients and quadrupole couplings", "method": {"name": "r²SCAN+rVV10", "program": "dft", "known_error": "In our tests on 74 crystals, 83 quadrupole couplings of various elements lay typically 10% from the measured ones, and within 25% four times in five, though small ones can be far off."}, "notes": ["The gradients are for atoms at rest. Vzz is the tensor's principal value of largest size. A coupling is the size of eQVzz/h, for the isotope's tabulated quadrupole moment Q (Stone, IAEA, INDC(NDS)-0833, 2021). A site's number counts its element's sites in the structure's order.", "Spin–orbit coupling is left out, which can move the gradients at and beside I. In our tests it moved some heavy elements' by next to nothing, and Bi's in Bi₂Se₃ by over half.", "The remaining notes are on the crystal's structure and ground state.", "The gap of a halide in r²SCAN+rVV10 is typically 25 to 35% too narrow, by our tests.", "With spin–orbit coupling a gap in r²SCAN+rVV10 is usually too narrow, so it needn't be nearer the real one than the gap without."], "caution": "Some of these results are doubtful; see the notes after them.", "structure": {"cell": {"a": 7.354, "b": 4.413, "c": 7.723, "beta": 116.12}, "sites": [["La", "1a", 0, 0, 0], ["La", "1b", 0.3407, 0.5, 0.6647], ["I", "1a", 0.4329, 0, 0.3982], ["Cl", "1a", 0.0663, 0, 0.6325], ["Cl", "1a", 0.5746, 0, 0.9329], ["Cl", "1b", 0.267, 0.5, 0.0019], ["Cl", "1b", 0.7766, 0.5, 0.7496], ["Cl", "1b", 0.9806, 0.5, 0.2518]], "relaxed_in": "r²SCAN+rVV10", "starting_structure": "a calculated one, made by putting other elements into a structure from the Materials Project or the Crystallography Open Database and relaxing it with the learned potential PET-OMat"}, "values": {"sites": {"La1": {"Vzz_1e21_V_per_m2": 5.74, "asymmetry": 0.98, "isotope": "139La", "quadrupole_coupling_size_MHz": 28.6, "highest_NQR_line_MHz": 5.49}, "La2": {"Vzz_1e21_V_per_m2": 3.99, "asymmetry": 0.15, "isotope": "139La", "quadrupole_coupling_size_MHz": 19.9, "highest_NQR_line_MHz": 4.25}, "I": {"Vzz_1e21_V_per_m2": 6.93, "asymmetry": 0.46, "isotope": "127I", "quadrupole_coupling_size_MHz": 115, "highest_NQR_line_MHz": 33.3}, "Cl1": {"Vzz_1e21_V_per_m2": -4.01, "asymmetry": 0.5, "Vzz_axis": "at 70° to its shortest bond (to La)", "isotope": "35Cl", "quadrupole_coupling_size_MHz": 7.92, "highest_NQR_line_MHz": 4.12}, "Cl2": {"Vzz_1e21_V_per_m2": -4.16, "asymmetry": 0.74, "Vzz_axis": "at 56° to its shortest bond (to La)", "isotope": "35Cl", "quadrupole_coupling_size_MHz": 8.22, "highest_NQR_line_MHz": 4.47}, "Cl3": {"Vzz_1e21_V_per_m2": -5.02, "asymmetry": 0.36, "Vzz_axis": "at 66° to its shortest bond (to La)", "isotope": "35Cl", "quadrupole_coupling_size_MHz": 9.92, "highest_NQR_line_MHz": 5.06}, "Cl4": {"Vzz_1e21_V_per_m2": -4.45, "asymmetry": 0.34, "Vzz_axis": "at 73° to its shortest bond (to La)", "isotope": "35Cl", "quadrupole_coupling_size_MHz": 8.8, "highest_NQR_line_MHz": 4.48}, "Cl5": {"Vzz_1e21_V_per_m2": -4.64, "asymmetry": 0.27, "Vzz_axis": "along a", "isotope": "35Cl", "quadrupole_coupling_size_MHz": 9.16, "highest_NQR_line_MHz": 4.64}}}, "ground_state": {"method": "r²SCAN+rVV10", "program": "dft", "energy_above_hull_meV_per_atom": 21, "magnetic_order": "none"}, "notes_on_the_results": {"notes": ["By Löwdin's projections, Cl3's p orbital along the axis of Vzz holds 1.87 electrons, and the two across it 1.77 each on average; Cl4's p orbital along the axis of Vzz holds 1.87 electrons, and the two across it 1.78 each on average; Cl5's p orbital along the axis of Vzz holds 1.88 electrons, and the two across it 1.79 each on average. These counts move charge from anions to cations, so they compare only between sites with like neighbours, and to about 0.03 electron. In our tests an imbalance of under 0.2 electron followed the gradient poorly.", "Where the asymmetry is near 1, Vzz's sign and axis say little."]}, "run_times": {"this_property": ["r²SCAN+rVV10 single point with electric field gradients (8 atoms, 180 k-points): 48 s on 4 vCPUs (Intel Xeon).", "r²SCAN+rVV10 single point (8 atoms, 180 k-points): 69 s on 4 vCPUs (Intel Xeon).", "Together these used 7.8 vCPU-minutes."]}}